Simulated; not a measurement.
{"formula": "BaMg2F8", "space_group": "C2/m", "property": "band gap", "method": {"name": "HSE06, without phonons or spin–orbit coupling, but for the values that name the coupling", "program": "dft", "known_error": "In our tests on 150 semiconductors to which it gave 1 to 4 eV, HSE06 missed the measured gap by 0.3 eV on average, and was up to about 1 eV too narrow in ionic ones."}, "notes": ["Coordinates of k are in the reciprocal axes of the conventional cell."], "structure": {"cell": {"a": 6.175, "b": 11.079, "c": 3.921, "beta": 91.35}, "sites": [["Ba", "2a", 0, 0, 0], ["Mg", "4h", 0, 0.2711, 0.5], ["F", "4g", 0, 0.2539, 0], ["F", "4i", 0.4434, 0, 0.1557], ["F", "8j", 0.2215, 0.1318, 0.5126]], "relaxed_in": "r²SCAN", "starting_structure": "a calculated one from the Alexandria database"}, "values": {"band_gap_eV": 3.95, "gap_type": "indirect", "valence_top_at": "zone-boundary point k = (0, 1, 0)", "conduction_bottom_at": "zone-boundary point k = (0.5, 0.5, −0.5)", "least_direct_gap_eV": 4.11, "least_direct_gap_at": "zone-boundary point k = (0.5, 0.5, −0.5)", "band_gap_with_spin_orbit_eV": 3.95}, "ground_state": {"method": "r²SCAN", "program": "dft", "energy_above_hull_meV_per_atom": 68, "band_gap_eV": 2.02, "magnetic_order": "none"}, "notes_on_the_results": {"notes": ["Spin–orbit coupling doesn't change the gap in r²SCAN on this structure, and so is taken not to change HSE06's."]}, "run_times": {"this_property": ["HSE06 single point with band energies (11 atoms, 60 k-points, bands at 7 k-points): 17 s on 16 vCPUs (AMD EPYC).", "r²SCAN+SOC single point with band energies (11 atoms, 60 k-points, with a search for the band edges over many further k-points): 11 s on 16 vCPUs (AMD EPYC).", "Together these used 7.5 vCPU-minutes.", "Of these, the runs added for a study of the band edges with spin–orbit coupling (methods run: r²SCAN+SOC) used 2.9 vCPU-minutes.", "A calculation may also rest on runs that weren't added for it."]}}